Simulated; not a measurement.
{"formula": "Zr2Fe3Si", "space_group": "P6_3/mmc", "property": "surface energy and work function", "of": {"face": "(1 0 -1 2)", "termination": "Zr, with 2 Fe at 0.38 Å, Zr at 0.75 Å and Fe at 0.88 Å beneath it as cut"}, "method": {"name": "r²SCAN on a slab", "program": "dft", "known_error": "In our r²SCAN tests on four faces of Fe and Ni, work functions were 0.25 to 1.0 eV too low, and Fe's mean surface energy matched measurement; other magnets' are untested."}, "notes": ["The slab was started in the crystal's magnetic order, and no other was tried at the face.", "The surface stress is rough: in our test on one face of a metal, it went from 0.8 to 1.9 N/m with the mesh and the thickness.", "The moments are sizes, for each element's outermost atoms, however deep those lie. Each is within a sphere whose radius is about 0.4 of its atom's shortest bond, so a change in that bond at the face changes the value by that alone.", "The slab is bare and stoichiometric. A learned potential (PET-OMat) chose its cut and starting positions, from which r²SCAN relaxed it. A reconstruction may have been missed, and no other thickness was tried.", "The remaining notes are on the crystal's structure and ground state.", "r²SCAN can give a metal moments that are too large, or that the real one lacks, and can choose the wrong order."], "values": {"surface_energy_J_per_m2": 2.38, "work_function_eV": 3.42, "tensile_surface_stress_averaged_over_directions_N_per_m": 1.6, "outer_atoms_move_out_from_slab_middle_A": {"Zr": -0.22}, "moment_within_spheres_of_topmost_atoms_μB": {"Zr": 0.53, "Fe": 2.7}, "their_moment_within_spheres_in_the_crystal_μB": {"Zr": 0.59, "Fe": 2.23}}, "structure": {"cell": {"a": 4.982, "c": 8.166}, "sites": [["Zr", "4f", "1/3", "2/3", 0.0631], ["Fe", "6h", 0.8307, 0.6614, 0.25], ["Si", "2a", 0, 0, 0]], "relaxed_in": "r²SCAN", "starting_structure": "a calculated one from the Materials Project", "slab": {"atoms": 48, "thickness_A": 11.9, "surface_cell": {"a": 4.98, "b": 11.88, "gamma": 90.0}}}, "ground_state": {"method": "r²SCAN", "program": "dft", "energy_above_hull_meV_per_atom": 0, "magnetic_order": "ferrimagnetic"}, "notes_on_the_results": {"notes": ["The cut breaks 30.4 Zr–Fe (2.92 Å), 10.1 Fe–Si (2.51 Å), 10.1 Zr–Zr (3.05 to 3.06 Å), 6.8 Fe–Fe (2.53 Å) and 6.8 Zr–Si (2.92 Å) bonds per nm², for the two new faces together."]}, "run_times": {"this_property": ["The learned potential PET-OMat, first guess at the structure, which DFT may not use (12 atoms): 8 s on 4 vCPUs (Intel Xeon).", "The learned potential PET-OMat, screening and relaxations of candidate slabs, 3 runs (at most 96 atoms): from 48 s (1 face) to 4.2 min (12 faces) on 16 vCPUs, summing to 5.9 min.", "r²SCAN relaxation in a fixed cell, 4 runs (spin-polarised, cell with vacuum): from 76 s (24 atoms, 64 k-points, 5 steps) to 5.0 min (48 atoms, 32 k-points, 5 steps) on 16 vCPUs (AMD EPYC), summing to 11 min.", "r²SCAN single point, 8 runs (spin-polarised): from 22 s (12 atoms, 968 k-points) to 3.2 min (48 atoms, 77 k-points, cell with vacuum) on 16 vCPUs (AMD EPYC), summing to 13 min.", "Together these used 7.9 vCPU-hours.", "These runs were for 4 cuts of its faces together."]}}